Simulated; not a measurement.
{"formula": "YSc2Mg2", "space_group": "Cmcm", "property": "a calculation that gave no result", "of": {"calculation": "magnetocrystalline anisotropy", "settings": {"functional": "r2SCAN", "self-consistent": false}}, "method": {"name": "magnetocrystalline anisotropy, for the crystal as relaxed in r²SCAN", "program": "dft"}, "caution": "The crystal's structure or ground state is in some doubt; see the notes after the results.", "structure": {"cell": {"a": 3.543, "b": 26.965, "c": 5.315}, "sites": [["Y", "4c", 0, 0.1541, 0.25], ["Sc", "4c", 0, 0.7633, 0.25], ["Sc", "4c", 0, 0.9552, 0.25], ["Mg", "4c", 0, 0.3604, 0.25], ["Mg", "4c", 0, 0.5505, 0.25]], "relaxed_in": "r²SCAN", "starting_structure": "a calculated one from the Alexandria database"}, "ground_state": {"method": "r²SCAN", "program": "dft", "energy_above_hull_meV_per_atom": 34, "magnetic_order": "ferromagnetic", "kind_of_order_is_decided_in_this_method": false}, "notes_on_the_results": {"notes": ["The anisotropy is not settled, since the spins' response to spin–orbit coupling could not be solved.", "The remaining notes are on the crystal's structure and ground state.", "The magnetic order is undecided, since the lowest states are too close to rank with confidence. DFT often gives a metal weak moments that the real one lacks, so this one's may not be real."]}, "run_times": {"this_calculation": ["r²SCAN single point with force-theorem magnetic anisotropy, stopped by an error (10 atoms, 288 k-points, spin-polarised): 47 s on 16 vCPUs (AMD EPYC)."]}}